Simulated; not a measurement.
{"formula": "SbAs3", "space_group": "R-3m", "property": "Mössbauer parameters", "of": {"nucleus": "121Sb"}, "method": {"name": "r²SCAN+rVV10", "program": "dft", "known_error": "In our tests its isomer shifts missed 16 measured ones by 0.5 mm/s on average, and its quadrupole couplings missed 83 measured ones of various elements, three of them Sb's, by 10% in the median."}, "notes": ["The parameters are for atoms at rest. Velocities are for the γ ray of 37.13 keV. The coupling is eQVzz, for the ground level's tabulated quadrupole moment Q of −543 mb (Stone, IAEA, INDC(NDS)-0833, 2021).", "The isomer shift is against InSb, from the density at the nucleus by a straight line that is fitted to the measured shifts of 16 sites. In our tests that line put InSb itself at +0.47 mm/s, and not at zero. How well it ranks similar crystals hasn't been tested.", "Spin–orbit coupling is left out, which can move the gradients at and beside Sb. In our tests it moved some heavy elements' by next to nothing, and Bi's in Bi₂Se₃ by over half."], "values": {"sites": {"Sb": {"isomer_shift_mm_per_s": -3.19, "quadrupole_coupling_mm_per_s": 1.75, "Vzz_1e21_V_per_m2": -3.99, "asymmetry": 0, "Vzz_axis": "along c"}}}, "structure": {"cell": {"a": 7.754, "c": 11.316}, "sites": [["Sb", "6c", 0, 0, 0.2434], ["As", "18h", 0.1624, 0.8376, 0.554]], "relaxed_in": "r²SCAN+rVV10", "starting_structure": "a calculated one from the Alexandria database"}, "ground_state": {"method": "r²SCAN+rVV10", "program": "dft", "energy_above_hull_meV_per_atom": 15, "magnetic_order": "none"}, "notes_on_the_results": {"notes": ["By Löwdin's projections, Sb's valence shell holds 1.77 s and 2.94 p electrons, of which the p orbital along the axis of Vzz holds 1.02 electrons, and the two across it 0.96 each on average. These counts move charge from anions to cations, so they compare only between sites with like neighbours, and to about 0.03 electron. In our tests an imbalance of under 0.2 electron followed the gradient poorly. In a few test crystals an s electron was worth about −19 mm/s of shift, and a p electron +1."]}, "run_times": {"this_property": ["r²SCAN+rVV10 single point with electric field gradients, 2 runs (8 atoms): 12 s (896 k-points) and 14 s (2,592 k-points) on 16 vCPUs (AMD EPYC).", "r²SCAN+rVV10 single point (8 atoms, 500 k-points): 24 s on 4 vCPUs (AMD EPYC).", "Together these used 8.5 vCPU-minutes."]}}